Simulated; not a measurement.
{"formula": "VCrGaN", "space_group": "P-3m1", "property": "Bader charges", "method": {"name": "r²SCAN, with Bader's analysis of the density", "program": "our DFT code", "known_error": "In our tests on over 100 crystals, our DFT code's and VASP's mean charges of an element differed by 0.01 e in the median, and by about 0.3 e at most, in perchlorates, where our DFT code's match a calculation with all the electrons."}, "notes": ["Sites are numbered by element in the order of the structure's list, and are given only where an element's atoms differ by 0.05 e or more.", "A Bader charge is not an oxidation state: in a salt it's usually smaller, and in an alloy it also counts how the atoms share the space.", "Our own script averages the atoms' charges, and gives any maximum of the density on a bond between two like atoms of a non-metal or metalloid to those atoms.", "Electrons between the atoms, as in an electride, count as an atom's unless the density has a maximum there.", "The remaining notes are on the crystal's structure and ground state.", "r²SCAN can give a metal moments that are too large, or that the real one lacks, and can choose the wrong order."], "caution": "The crystal's structure or ground state is in some doubt; see the notes after the results.", "values": {"mean_charges_e": {"V": 1.19, "Cr": 1.06, "Ga": -0.58, "N": -1.66}, "charges_of_unlike_sites_e": {"N1": -1.73, "N2": -1.6}, "mean_basin_volumes_Å3": {"V": 9.7, "Cr": 10.0, "Ga": 17.5, "N": 9.8}}, "structure": {"cell": {"a": 2.897, "c": 12.913}, "sites": [["V", "2d", "1/3", "2/3", 0.0858], ["Cr", "2d", "1/3", "2/3", 0.4111], ["Ga", "2d", "1/3", "2/3", 0.7518], ["N", "1a", 0, 0, 0], ["N", "1b", 0, 0, 0.5]], "relaxed_in": "r²SCAN", "starting_structure": "a calculated one from the Open Quantum Materials Database"}, "ground_state": {"method": "r²SCAN", "program": "our DFT code", "energy_above_hull_meV_per_atom": 75, "magnetic_order": "antiferromagnetic"}, "notes_on_the_results": {"notes": ["The remaining notes are on the crystal's structure and ground state.", "A non-collinear magnetic order, of which none was calculated, is likely to be lower.", "In its magnetic order, a distortion strains the crystal by up to 0.3% and shifts atoms by up to 0.04 Å, which is averaged out in the structure that is given."]}, "run_times": {"this_property": ["Our DFT code, r²SCAN single point with Bader charges (32 atoms, 240 k-points, spin-polarised): 4.0 min on 16 vCPUs (Intel Xeon)."]}}